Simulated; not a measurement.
{"formula": "BaRuPoO6", "space_group": "P312", "property": "electric field gradients and quadrupole couplings", "method": {"name": "r²SCAN", "program": "dft", "known_error": "In our tests on 74 crystals, none a known magnet or with a U, 83 quadrupole couplings lay typically 10% from the measured ones, but small ones can be far off, and in four salts with nearly degenerate d orbitals Fe's Mössbauer splittings were mostly 1.6 to 3 times too large."}, "notes": ["The gradients are for atoms at rest. Vzz is the tensor's principal value of largest size. A coupling is the size of eQVzz/h, for the isotope's tabulated quadrupole moment Q (Stone, IAEA, INDC(NDS)-0833, 2021).", "Spin–orbit coupling is left out, which can move the gradients at and beside Po. In our tests it moved some heavy elements' by next to nothing, and Bi's in Bi₂Se₃ by over half.", "We haven't compared a gradient at Po with measurement, so the known error doesn't cover it.", "The gradients are those of the magnetic state, whose order, uneven filling of the orbitals or slight distortion can give a site a gradient or an asymmetry that the structure's symmetry forbids. Where it makes a site's atoms differ, the largest is given. An NQR line leaves out the hyperfine field of that order, which would split it.", "The remaining notes are on the crystal's structure and ground state.", "Nearly all the compounds of Po from which the hull is built are copies of like elements' compounds, so a missing competing phase is likelier than usual.", "The magnetic orders were compared without spin–orbit coupling, which is strong on Ru, and can change which is lowest.", "r²SCAN can choose the wrong magnetic order, or give one to a crystal that really has none."], "caution": "Some of these results are doubtful; see the notes after them.", "values": {"sites": {"Ba": {"Vzz_1e21_V_per_m2": -10.6, "asymmetry": 0.0, "isotope": "137Ba", "quadrupole_coupling_size_MHz": 60.4, "highest_NQR_line_MHz": 30.2}, "Ru": {"Vzz_1e21_V_per_m2": -0.41, "asymmetry": 0.0, "isotope": "101Ru", "quadrupole_coupling_size_MHz": 4.61, "highest_NQR_line_MHz": 1.38}, "Po": {"Vzz_1e21_V_per_m2": 13.8, "asymmetry": 0.0}, "O": {"Vzz_1e21_V_per_m2": -7.78, "asymmetry": 0.85, "Vzz_axis": "at 88° to its shortest bond (to Ru)", "isotope": "17O", "quadrupole_coupling_size_MHz": 4.81, "highest_NQR_line_MHz": 1.31}}}, "structure": {"cell": {"a": 5.456, "c": 5.726}, "sites": [["Ba", "1a", 0, 0, 0], ["Ru", "1d", "1/3", "2/3", 0.5], ["Po", "1f", "2/3", "1/3", 0.5], ["O", "6l", 0.0267, 0.3883, 0.6942]], "relaxed_in": "r²SCAN", "starting_structure": "a guess, made by putting other elements into another crystal's structure, with its cell estimated from like compounds, by learned potentials and a fit to DFT's volumes"}, "ground_state": {"method": "r²SCAN", "program": "dft", "energy_above_hull_meV_per_atom": 18, "magnetic_order": "antiferromagnetic"}, "notes_on_the_results": {"notes": ["By Löwdin's projections, O's p orbital along the axis of Vzz holds 1.78 electrons, and the two across it 1.57 each on average. These counts move charge from anions to cations, so they compare only between sites with like neighbours, and to about 0.03 electron. In our tests such counts followed large changes of a gradient, but not always those of about 10%.", "Where the asymmetry is near 1, Vzz's sign and axis say little.", "The remaining notes are on the crystal's structure and ground state.", "Without a U, the gap in r²SCAN of a compound with moments on an open d shell can be several times too narrow."]}, "run_times": {"this_property": ["r²SCAN single point with electric field gradients (18 atoms, 196 k-points, spin-polarised): 24 s on 16 vCPUs (Intel Xeon).", "r²SCAN single point (18 atoms, 196 k-points, spin-polarised): 15 s on 16 vCPUs (AMD EPYC).", "Together these used 10 vCPU-minutes."]}}